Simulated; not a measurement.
{"formula": "CoMnB2O5", "space_group": "P-1", "property": "altermagnetism and spin splitting", "method": {"name": "r²SCAN+U (U = 2.3 eV on Co and 1.7 eV on Mn)", "program": "dft", "known_error": "Its classing of a given order agreed with a second analysis for all 137 antiferromagnets in our tests, so it is as sure as the calculated order and structure."}, "notes": ["These values belong to the calculated collinear order, which may well not be the real one, and another order would have others.", "In the calculated order, spins are opposed in all of the Co–Co pairs at 3.13 Å and in none at 3.18 Å. The real crystal's pattern can be another.", "The remaining notes are on the crystal's structure and ground state.", "In our tests on oxides, the gap in r²SCAN with a U missed measured ones by 0.5 eV on average, and was about as often too wide as too narrow.", "r²SCAN+U can choose the wrong magnetic order, or give one to a crystal that really has none."], "values": {"is_altermagnet": false, "largest_spin_moment_within_a_sphere_μB": 4.15}, "structure": {"cell": {"a": 3.225, "b": 6.204, "c": 9.374, "alpha": 104.28, "beta": 89.98, "gamma": 91.96}, "sites": [["Co", "2i", 0.2325, 0.3709, 0.0975], ["Mn", "2i", 0.2525, 0.782, 0.6371], ["B", "2i", 0.3192, 0.3195, 0.6534], ["B", "2i", 0.325, 0.8811, 0.1667], ["O", "2i", 0.2065, 0.0909, 0.1772], ["O", "2i", 0.2427, 0.2818, 0.5079], ["O", "2i", 0.2592, 0.6975, 0.0533], ["O", "2i", 0.2743, 0.5213, 0.7504], ["O", "2i", 0.4634, 0.1403, 0.7045]], "relaxed_in": "r²SCAN+U (U = 2.3 eV on Co and 1.7 eV on Mn)", "starting_structure": "a calculated one from the Alexandria database"}, "ground_state": {"method": "r²SCAN+U", "program": "dft", "energy_above_hull_meV_per_atom": 15, "magnetic_order": "antiferromagnetic"}, "notes_on_the_results": {"notes": ["It isn't an altermagnet, since a translation takes one spin's atoms to the other's, which makes the two spins' bands the same at every k-point. None of the orders that were searched is one."]}}